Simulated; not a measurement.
{"material": "amorphous Ge₂₂As₁₉Se₃₁Te₂₈", "nominal_atomic_percent": {"As": 19.0, "Ge": 22.0, "Se": 31.0, "Te": 28.0}, "how_its_cells_were_made": "A learned potential (a NEP) cooled 6 melts of about 100 atoms (starting temperature 1200 K) at 0.7 K/ps, under 0.3 GPa, and another, PET-MAD, annealed them. VASP, in r²SCAN+rVV10 without spin, then relaxed each glass's atoms and volume at 0 K. The melts were cooled under a load, which was chosen to bring six trial glasses near their measured densities. So fast a quench leaves more disorder than a real glass has, and the composition may really crystallise or unmix.", "cell": "Number 5 of 6. One cell's values scatter about the glass's.", "atoms_in_the_cell": {"As": 18, "Ge": 21, "Se": 30, "Te": 27}, "structure": {"method": "A learned potential's quench, last relaxed in r²SCAN+rVV10 by our DFT code.", "cubic_cell_side_angstrom": 14.347, "positions_angstrom": {"As": [[7.9, 11.85, 6.57], [6.93, 0.23, 9.31], [6.47, 13.88, 6.96], [2.86, 8.59, 11.19], [1.72, 10.56, 12.25], [10.61, 4.13, 6.23], [6.27, 6.96, 6.81], [0.21, 5.04, 12.25], [6.6, 3.73, 13.04], [2.12, 5.61, 13.83], [9.87, 8.51, 0.78], [3.02, 1.28, 2.19], [2.71, 8.18, 5.34], [2.89, 5.87, 6.36], [6.94, 6.73, 2.24], [5.56, 8.2, 0.65], [0.24, 11.16, 3.73], [12.13, 7.89, 1.69]], "Ge": [[0.72, 11.1, 9.7], [9.1, 2.75, 10.97], [8.91, 13.08, 9.5], [9.73, 13.79, 2.27], [13.69, 7.43, 9.63], [13.24, 14.08, 2.07], [2.93, 0.87, 7.78], [5.89, 9.38, 4.35], [13.63, 8.2, 5.06], [14.27, 0.11, 9.57], [3.81, 2.52, 5.46], [12.04, 11.51, 11.42], [2.65, 13.15, 1.88], [10.31, 3.38, 2.53], [11.26, 6.21, 7.48], [7.56, 11.53, 2.05], [7.72, 2.4, 4.73], [4.23, 11.74, 0.32], [13.9, 3.14, 0.73], [12.37, 9.47, 12.84], [3.11, 3.37, 13.34]], "Se": [[1.04, 7.33, 3.76], [4.62, 3.63, 11.51], [4.5, 6.15, 8.16], [11.74, 8.93, 3.84], [8.27, 4.88, 11.73], [4.41, 1.81, 0.28], [0.53, 12.87, 7.93], [9.71, 11.58, 3.12], [0.5, 12.85, 0.84], [0.02, 10.26, 5.99], [11.47, 6.14, 9.81], [7.94, 8.39, 3.68], [12.87, 10.0, 0.75], [8.89, 6.31, 0.95], [7.56, 13.84, 1.34], [8.4, 4.68, 5.58], [11.38, 14.08, 0.57], [4.7, 2.46, 7.65], [1.97, 1.32, 9.92], [4.11, 8.14, 3.38], [5.42, 6.64, 13.29], [5.5, 9.33, 6.67], [14.13, 8.01, 12.11], [1.62, 1.71, 5.95], [13.95, 1.89, 2.73], [10.44, 8.08, 12.82], [0.84, 5.01, 1.4], [13.52, 6.47, 6.68], [5.78, 11.62, 3.63], [2.35, 12.28, 4.11]], "Te": [[9.78, 12.79, 11.92], [2.72, 9.61, 0.33], [0.74, 2.17, 12.9], [5.49, 9.01, 11.47], [11.69, 2.48, 11.24], [8.06, 7.03, 8.72], [12.34, 1.62, 8.68], [5.64, 11.62, 10.47], [1.19, 5.22, 9.95], [13.87, 13.36, 11.91], [6.99, 10.27, 14.1], [4.04, 12.89, 7.45], [11.43, 3.75, 0.16], [3.38, 12.63, 12.27], [8.28, 2.35, 8.55], [4.26, 4.81, 4.4], [7.99, 10.71, 8.96], [2.32, 9.23, 8.71], [10.34, 1.22, 4.16], [9.74, 8.23, 6.88], [7.79, 1.32, 12.66], [7.75, 3.18, 2.12], [11.76, 4.98, 4.0], [10.13, 13.16, 7.17], [12.88, 13.06, 4.41], [12.54, 10.2, 9.23], [4.99, 0.83, 3.86]]}}, "density": {"method": "The volume that VASP's r²SCAN+rVV10 gave after the learned potential's quench.", "known_error": "It was about 4% under the measured density in 32 chalcogenide glasses and films.", "g_per_cm3": 4.89}, "thermal_conductivity": {"method": "Calculated by the harmonic theory of Allen and Feldman, in r²SCAN+rVV10 without spin, by our plane-wave PAW DFT code. That relaxed the cell's atoms again at its volume, to 0.003 eV/Å, and found its force constants by perturbation theory, at 300 eV and Γ. They were interpolated to 4×4×4 wavevectors. The long-ranged forces of the Born charges are left out in this cell, where the filled and empty levels at that k-point, which may be a defect's, lie within 0.5 eV, and the levels there are smeared by 0.05 eV. A mode's diffusivity sums its couplings to the others by the heat flux, and we gave that sum's delta function a Gaussian's standard deviation of 0.37 meV, which is four spacings of the lower half of the modes. The modes have Bose–Einstein statistics, and the structure is frozen at every temperature. Anharmonicity, the long free paths of sound waves, any electrons' heat and a film's interfaces are left out.", "known_error": "It usually reads low, and it failed its check on changes. For about 35 chalcogenide glasses and films at room temperature, it gave a median of about 0.75 of the measured value, and 0.6 to 1.15 for eight in ten. Most bulk selenides read about 0.7, as did Ge₂Sb₂Te₅, the best-measured film, while one laboratory's films and two Te-rich glasses mostly read high. It followed the changes among bulk Ge–Ga–Se glasses, but among like tellurides it did worse than assuming none. Other temperatures are unchecked, and many such glasses soften or crystallise below 600 K.", "at_300_k_w_per_m_k": 0.144, "along_x_y_and_z_at_300_k_w_per_m_k": [0.166, 0.143, 0.124], "by_temperature_w_per_m_k": {"100 K": 0.134, "150 K": 0.14, "200 K": 0.142, "250 K": 0.143, "300 K": 0.144, "400 K": 0.145, "500 K": 0.145, "600 K": 0.145}}, "run_times": ["r²SCAN+rVV10 relaxation, perturbation theory and Allen–Feldman sums in our DFT code (96 atoms): 990 s on 16 vCPUs (AMD EPYC)."]}